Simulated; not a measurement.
{"formula": "ScPd2Ag", "space_group": "P4/mmm", "property": "orbital make-up of the electronic states", "method": {"name": "r²SCAN, with Löwdin's projections of the states", "program": "our DFT code", "known_error": "In our tests on 61 crystals, our DFT code and VASP agreed within 0.05 eV on a centre and 1 point on a share nine times in ten, but another choice of orbitals often changes a share by 10 to 60% of itself, and typically moves a centre by 0.1 eV, or by 0.3 for an early metal's d and 0.7 for a metal's p."}, "notes": ["Our DFT code projects the states on free atoms' orbitals, made orthogonal by Löwdin's method, and our own script averages over energy, so counts and shares are approximate.", "A shell's centre is the mean energy of the middle 80% of its filled states, over all its element's atoms, and its marks are the means around their 10% and 90% points. Its count includes its share of the bonds, so a formally empty shell has one too.", "Energies are from the Fermi level, and states are counted down to −12 eV, or −17 for Sc 3d. A shell may have gaps between its marks, so its centre is a mean and needn't be a level. Weight in a distant band can pull a mark far out, and the centre too.", "Densities of states are of both spins, and are converged to about 5%, except beside narrow peaks and in dips. Those at the Fermi level are averaged over about 0.1 eV, so beside a steep edge they take in its tail.", "The d shell of Sc is wide enough to take in part of the neighbours' states, so its weight in the filled states and at the Fermi level can be too high."], "caution": "Some of these results are doubtful; see the notes after them.", "values": {"filled_shells": {"Sc 3d": {"electrons_per_atom": 1.7, "centre_eV": -3.56, "lower_mark_eV": -6.2, "upper_mark_eV": -1.2}, "Pd 4d": {"electrons_per_atom": 9.4, "centre_eV": -3.86, "lower_mark_eV": -5.7, "upper_mark_eV": -2.5}, "Ag 4d": {"electrons_per_atom": 9.7, "centre_eV": -5.9, "lower_mark_eV": -6.6, "upper_mark_eV": -3.7}}, "states_at_the_fermi_level_per_eV_per_atom": 0.21, "mean_states_per_eV_per_atom_in_ranges_from_the_fermi_level": {"−1.5 to 0 eV": 0.14, "−0.3 to 0 eV": 0.096, "0 to 0.3 eV": 0.83, "0 to 1.5 eV": 1.17}, "shares_at_the_fermi_level_percent": {"Sc 3d": 20, "Pd 4d": 12, "Ag 4d": 4, "the rest": 64}, "states_at_the_fermi_level_per_eV_per_atom_of_its_element": {"Sc 3d": 0.16, "Pd 4d": 0.051, "Ag 4d": 0.031}}, "structure": {"cell": {"a": 4.134, "c": 3.801}, "sites": [["Sc", "1a", 0, 0, 0], ["Pd", "2e", 0, 0.5, 0.5], ["Ag", "1c", 0.5, 0.5, 0]], "relaxed_in": "r²SCAN", "starting_structure": "a calculated one from the Alexandria database"}, "ground_state": {"method": "r²SCAN", "program": "our DFT code", "energy_above_hull_meV_per_atom": 11, "magnetic_order": "none"}, "notes_on_the_results": {"notes": ["Within 1.5 eV of the Fermi level the density of states, per eV and atom and averaged over about 0.1 eV, is highest (2.00) at +0.95 eV. It stays above half of that from +0.18 to +1.23 eV. Within 1.5 eV of the Fermi level it is lowest (0.061) at −0.40 eV.", "The rest of the states lies in shells that aren't named, such as most elements' outer s, or in no orbital, as between the atoms. At the Fermi level it is so large that the named shells are a poor description. Most metals' empty p shells aren't projected on, so their neighbours' counts and shares take in part of that weight."]}, "run_times": {"this_property": ["Our DFT code, r²SCAN single point with density of states (4 atoms, 9×9×9 k-mesh, 4,352-point k-mesh for the density of states): 22 s on 4 vCPUs (AMD EPYC)."]}}